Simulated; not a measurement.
{"material": "amorphous La₀.₆Al₀.₄O₁.₀₉N₀.₂₇ on GaN", "family": "amorphous insulators on GaN and silicon carbide", "design": {"channel": "GaN", "host": "La", "guest": "Al", "share": 0.4, "nitrogen": 0.2}, "what": "one cell of amorphous La₀.₆Al₀.₄O₁.₀₉N₀.₂₇", "formula": "Al18La26N12O48", "method": "Quenched from the melt with the learned potential PET-MAD, which also gave the vibrations, and relaxed with its cell in r²SCAN (our DFT code). The gap with vibrations is from one snapshot, so its difference from the gap at rest is noisy. A gap is at Γ. It passes over one filled level for every 20 anions, and up to as many empty ones that are spread over fewer than ten atoms. The optical permittivity is from r²SCAN in VASP.", "check_against_measurements": {"summary": "Barriers for holes were compared with 18 photoemission values from three groups, mostly of simple oxides on GaN. A change of insulator within one group's values was 0.63 eV off, against 1.03 eV for predicting no change, but among the metal oxides alone it was hardly better than predicting no change. Barriers for electrons failed the same check (1.6 eV off, no better than no change), and oxynitrides, the interface's own dipole and the other properties are unchecked.", "properties": {"barrier for holes": {"bar": "missed, with an error in a change of 0.63 eV, where 0.5 was allowed and predicting no change gives 1.03", "least_change_taken_as_resolved": "0.65 eV"}}, "failed": {"barrier for electrons": "an error in a change of 1.63 eV, against a bar of 0.50 and 1.60 for predicting no change"}}, "known_limit": "Against 12 measured cases on GaN and SiC, ten of this method's conduction edges were within about 0.8 eV, as often high as low. MgO's was about 3 eV too low, and that of an oxide of Al and Ti 1.5 eV too high. So a change in the barrier for electrons between insulators was no better than predicting none.", "caveats": ["By our own rule, a cell is partly crystallised if its cations' strongest Bragg peak is over half a perfect crystal's. Glassy ones have 0.15 to 0.4 of it, and some lie between.", "The hybrid's gaps of these glasses can miss those of real films by about 2 eV either way. Silica's is 9.9 eV against a measured 8.9 (Afanas'ev and Stesmans, 2000), and MgO's barriers on GaN are 2.3 eV for holes and 0.1 for electrons, against a measured 1.2 and 2.8 (Supardan and colleagues, 2019)."], "quench_ps": 13.8, "partly_crystallised": false, "density_g_cm3": 5.027, "optical_permittivity_zz": 3.991, "gap_ev": {"r2scan": 2.96, "hse06": 3.808, "dielectric_dependent_pbe0": 4.54, "dielectric_dependent_pbe0_with_vibrations": 4.452}, "cations": {"Al": {"anions_around": 4.0, "median_bond_angstrom": 1.808}, "La": {"anions_around": 6.231, "median_bond_angstrom": 2.496}}, "largest_force_left_ev_angstrom": 0.038, "structure_from_learned_potential": {"lattice_angstrom": [[11.787, 0.0, 0.0], [0.0, 11.787, 0.0], [0.0, 0.0, 11.787]], "sites_fractional": [["O", 0.0655, 0.676, 0.4344], ["O", 0.1116, 0.347, 0.7887], ["O", 0.0943, 0.7047, 0.6762], ["La", 0.7939, 0.7575, 0.0508], ["O", 0.1102, 0.8842, 0.2457], ["O", 0.9527, 0.5822, 0.0979], ["La", 0.5451, 0.8682, 0.2664], ["La", 0.0672, 0.7015, 0.2318], ["La", 0.5275, 0.4052, 0.6123], ["O", 0.8801, 0.025, 0.4013], ["La", 0.2503, 0.8748, 0.7198], ["O", 0.3258, 0.4224, 0.7748], ["N", 0.6127, 0.6534, 0.2568], ["La", 0.2971, 0.1594, 0.9792], ["La", 0.5494, 0.8023, 0.6108], ["O", 0.8327, 0.6226, 0.4039], ["Al", 0.0201, 0.6269, 0.9683], ["La", 0.8132, 0.4457, 0.0512], ["O", 0.2806, 0.3566, 0.985], ["O", 0.7891, 0.4464, 0.2543], ["Al", 0.3949, 0.3753, 0.3802], ["Al", 0.3262, 0.7842, 0.125], ["Al", 0.2095, 0.4247, 0.873], ["O", 0.0943, 0.3051, 0.1733], ["N", 0.6376, 0.5088, 0.4475], ["N", 0.9658, 0.0906, 0.1733], ["Al", 0.5186, 0.5962, 0.3753], ["O", 0.3512, 0.8328, 0.2633], ["O", 0.713, 0.8515, 0.8845], ["N", 0.3958, 0.5182, 0.3231], ["Al", 0.4053, 0.0951, 0.7338], ["O", 0.7583, 0.8742, 0.203], ["O", 0.912, 0.6143, 0.862], ["O", 0.2619, 0.1204, 0.7712], ["La", 0.4722, 0.1709, 0.223], ["O", 0.4468, 0.0328, 0.3589], ["Al", 0.5598, 0.112, 0.9677], ["N", 0.8235, 0.4806, 0.6353], ["O", 0.5109, 0.28, 0.4032], ["Al", 0.9749, 0.1134, 0.325], ["N", 0.0892, 0.3925, 0.5254], ["O", 0.4527, 0.2164, 0.6624], ["O", 0.4708, 0.7441, 0.0905], ["La", 0.8166, 0.8413, 0.4108], ["La", 0.8482, 0.0819, 0.5985], ["Al", 0.772, 0.345, 0.6955], ["Al", 0.7214, 0.5631, 0.3188], ["O", 0.0027, 0.7772, 0.003], ["O", 0.5471, 0.0138, 0.0866], ["O", 0.1321, 0.5457, 0.9132], ["La", 0.0179, 0.5057, 0.6988], ["O", 0.9442, 0.8544, 0.568], ["Al", 0.556, 0.6173, 0.1115], ["La", 0.2682, 0.594, 0.4568], ["N", 0.8781, 0.2613, 0.0098], ["N", 0.8822, 0.0025, 0.7727], ["O", 0.6597, 0.9952, 0.6786], ["La", 0.7202, 0.305, 0.3832], ["O", 0.2636, 0.1083, 0.1731], ["O", 0.3111, 0.3008, 0.2811], ["O", 0.1062, 0.9329, 0.8342], ["O", 0.4906, 0.2342, 0.0177], ["La", 0.1046, 0.9508, 0.0607], ["Al", 0.7823, 0.2391, 0.8865], ["O", 0.4614, 0.5078, 0.0735], ["O", 0.6973, 0.2648, 0.5846], ["O", 0.2248, 0.6768, 0.1235], ["La", 0.2446, 0.2933, 0.6448], ["O", 0.4551, 0.693, 0.4741], ["Al", 0.0684, 0.7752, 0.5437], ["La", 0.0352, 0.1368, 0.8038], ["O", 0.4112, 0.9894, 0.627], ["La", 0.991, 0.4619, 0.3689], ["O", 0.9227, 0.2526, 0.399], ["O", 0.3499, 0.4101, 0.5201], ["O", 0.04, 0.1581, 0.6065], ["La", 0.5486, 0.09, 0.5217], ["La", 0.2456, 0.9666, 0.3676], ["O", 0.1973, 0.8518, 0.528], ["N", 0.124, 0.1492, 0.3776], ["Al", 0.7549, 0.5773, 0.5343], ["O", 0.1029, 0.145, 0.9892], ["La", 0.2769, 0.4783, 0.1527], ["O", 0.6337, 0.9019, 0.4478], ["O", 0.3021, 0.8895, 0.0193], ["O", 0.5413, 0.5387, 0.7451], ["O", 0.7207, 0.7022, 0.6104], ["O", 0.4222, 0.7964, 0.769], ["La", 0.4942, 0.8584, 0.9321], ["Al", 0.0063, 0.2148, 0.0865], ["La", 0.9511, 0.824, 0.7801], ["Al", 0.1882, 0.2158, 0.2524], ["O", 0.1534, 0.5308, 0.2985], ["Al", 0.0523, 0.2429, 0.4848], ["La", 0.7752, 0.074, 0.1236], ["O", 0.8612, 0.238, 0.751], ["N", 0.7019, 0.1066, 0.9169], ["O", 0.4588, 0.0564, 0.8685], ["La", 0.4916, 0.4166, 0.9088], ["Al", 0.7328, 0.9904, 0.8145], ["O", 0.6701, 0.1753, 0.2505], ["La", 0.7156, 0.5931, 0.7997], ["N", 0.6761, 0.6047, 0.0093], ["N", 0.704, 0.3742, 0.8418]]}, "structure_after_r2scan": {"lattice_angstrom": [[11.951, 0.261, 0.015], [0.261, 11.795, -0.317], [0.015, -0.317, 11.808]], "sites_fractional": [["O", 0.0077, 0.7533, 0.3817], ["O", 0.1149, 0.3437, 0.788], ["O", 0.0767, 0.6681, 0.6107], ["La", 0.7961, 0.7683, 0.0321], ["O", 0.1461, 0.8823, 0.2185], ["O", 0.9608, 0.5795, 0.08], ["La", 0.5511, 0.8685, 0.2692], ["La", 0.0775, 0.705, 0.2067], ["La", 0.5217, 0.4092, 0.6185], ["O", 0.8861, 0.0147, 0.3964], ["La", 0.2595, 0.9, 0.6988], ["O", 0.3278, 0.4103, 0.781], ["N", 0.6159, 0.6494, 0.2717], ["La", 0.2893, 0.1823, 0.974], ["La", 0.5628, 0.8155, 0.6174], ["O", 0.8352, 0.605, 0.4225], ["Al", 0.0155, 0.6302, 0.953], ["La", 0.8182, 0.4477, 0.0582], ["O", 0.266, 0.3775, 0.9929], ["O", 0.7964, 0.44, 0.2576], ["Al", 0.388, 0.3771, 0.3947], ["Al", 0.3363, 0.7794, 0.1316], ["Al", 0.2074, 0.4321, 0.8692], ["O", 0.077, 0.3025, 0.192], ["N", 0.6399, 0.504, 0.454], ["N", 0.963, 0.0844, 0.1684], ["Al", 0.5234, 0.5952, 0.3874], ["O", 0.3646, 0.8207, 0.2733], ["O", 0.6928, 0.8552, 0.8786], ["N", 0.4032, 0.5158, 0.3395], ["Al", 0.4116, 0.1007, 0.7337], ["O", 0.7573, 0.8717, 0.1979], ["O", 0.9057, 0.6332, 0.8519], ["O", 0.2654, 0.1195, 0.7633], ["La", 0.4669, 0.171, 0.2266], ["O", 0.4449, 0.0344, 0.3556], ["Al", 0.5533, 0.1134, 0.9724], ["N", 0.8125, 0.467, 0.6459], ["O", 0.5041, 0.2807, 0.4132], ["Al", 0.9735, 0.1034, 0.3216], ["N", 0.0806, 0.3791, 0.5223], ["O", 0.4546, 0.2203, 0.6671], ["O", 0.4834, 0.7448, 0.094], ["La", 0.8242, 0.8333, 0.3929], ["La", 0.8509, 0.0611, 0.6012], ["Al", 0.7642, 0.3342, 0.7004], ["Al", 0.7258, 0.5569, 0.3306], ["O", 0.0109, 0.7789, 0.9993], ["O", 0.5452, 0.0166, 0.0854], ["O", 0.1257, 0.5584, 0.8817], ["La", 0.0093, 0.4967, 0.686], ["O", 0.943, 0.8687, 0.5778], ["Al", 0.5709, 0.6201, 0.1199], ["La", 0.276, 0.6145, 0.471], ["N", 0.8769, 0.2572, 0.0091], ["N", 0.88, 0.9939, 0.79], ["O", 0.6649, 0.9985, 0.6794], ["La", 0.7203, 0.3037, 0.3892], ["O", 0.2681, 0.1237, 0.1631], ["O", 0.2986, 0.3058, 0.2988], ["O", 0.1161, 0.9331, 0.8231], ["O", 0.4794, 0.2376, 0.0261], ["La", 0.1178, 0.9511, 0.0451], ["Al", 0.7755, 0.2351, 0.8916], ["O", 0.4823, 0.5068, 0.0855], ["O", 0.6918, 0.2579, 0.5847], ["O", 0.2501, 0.6646, 0.1203], ["La", 0.2439, 0.2902, 0.641], ["O", 0.4588, 0.6941, 0.4913], ["Al", 0.0548, 0.7815, 0.519], ["La", 0.0297, 0.1405, 0.8071], ["O", 0.4175, 0.9973, 0.6183], ["La", 0.0042, 0.445, 0.3545], ["O", 0.9176, 0.2406, 0.4013], ["O", 0.342, 0.4205, 0.5336], ["O", 0.0368, 0.1478, 0.607], ["La", 0.5525, 0.0953, 0.5177], ["La", 0.25, 0.9615, 0.3624], ["O", 0.1934, 0.8346, 0.5134], ["N", 0.1216, 0.1396, 0.3735], ["Al", 0.7541, 0.5673, 0.5449], ["O", 0.1017, 0.1503, 0.9909], ["La", 0.2995, 0.4837, 0.1695], ["O", 0.6379, 0.905, 0.4492], ["O", 0.3089, 0.8799, 0.0272], ["O", 0.5338, 0.5381, 0.763], ["O", 0.7172, 0.6918, 0.6286], ["O", 0.4184, 0.8128, 0.76], ["La", 0.4853, 0.8594, 0.9353], ["Al", 0.9992, 0.2101, 0.0923], ["La", 0.9626, 0.8221, 0.7717], ["Al", 0.1851, 0.2161, 0.2584], ["O", 0.1563, 0.5543, 0.3163], ["Al", 0.0436, 0.2303, 0.4876], ["La", 0.773, 0.0718, 0.1223], ["O", 0.852, 0.2257, 0.7537], ["N", 0.6948, 0.1105, 0.9234], ["O", 0.457, 0.061, 0.8685], ["La", 0.4945, 0.4146, 0.9131], ["Al", 0.7281, 0.9898, 0.8183], ["O", 0.6657, 0.1702, 0.2573], ["La", 0.711, 0.5879, 0.8055], ["N", 0.6913, 0.612, 0.0194], ["N", 0.6973, 0.3702, 0.8483]]}, "run_times": ["r²SCAN and HSE06 on the channel's crystal in our DFT code (4 atoms): 11 s on 16 vCPUs (Intel Xeon).", "melt, quench and vibrations of the glass with PET-MAD, 6 runs (104 atoms): 927 to 2,038 s each on 4 vCPUs (AMD EPYC, Intel Xeon).", "r²SCAN relaxation of the glass in our DFT code, 6 runs (104 atoms): 175 to 790 s each on 16 vCPUs (AMD EPYC, Intel Xeon).", "levels of the glass in our DFT code, once with HSE06 and twice with dielectric-dependent PBE0, 6 runs (104 atoms): 253 to 510 s each on 16 vCPUs (AMD EPYC, Intel Xeon).", "melt and quench of the insulator on the channel with PET-MAD, 10 runs (285 atoms): 691 to 1,553 s each on 16 vCPUs (AMD EPYC, Intel Xeon).", "r²SCAN relaxation of the stack in our DFT code, 10 runs (375 atoms): 500 to 1,918 s each on 16 vCPUs (AMD EPYC, Intel Xeon)."]}